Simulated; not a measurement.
{"film": "amorphous In–Zn oxide (In:Zn = 1:2)", "defect": "one added F", "series": "Added F atoms in amorphous In–Zn oxide (In:Zn = 1:2), from site to site", "method": "Plane-wave PAW DFT in our DFT code, at the one k-point (¼, ¼, ¼) and at the film's own fixed lattice. r²SCAN found the structures, with the middle of a smooth cutoff at 330 eV in the searches and then at 540 eV. HSE06, DD-PBE0 and HISS are single points at those structures, at 510 eV. DD-PBE0 has 1/ε∞ = 0.249 of exact exchange, by the film's calculated ε∞, and HISS is a double range-separated hybrid. An even number of electrons was relaxed without spin, and then tested for a lower magnetic state in r²SCAN, but not in the hybrids. \"HSE06, relaxed\" is no single point, but has each structure converged again in HSE06. At each charge DFT relaxed starting structures about the site. Where a first round of those gave a form of the wanted sort, with an even number of electrons, a learned potential proposed more. The lowest form of that sort was taken, which needn't be the lowest in the cell. Where hops were searched, it then settled, step by step, into any lower minimum that it reaches with its charge kept, either over less than 0.2 eV or, if that minimum is no hop away, by a way no higher than its lowest hop. The film wasn't annealed about it. Only the ion F⁻ was searched, between the film's atoms or in the place of an O that it pushes out. The first starts lay within about 3.5 Å of the chosen O, and were followed wherever they relaxed to. A formation energy has the Fermi level at the same method's conduction edge, counts F from ½F₂ at rest, and has Kumagai and Oba's correction for a charge's images. The edges are from a 2×2×2 mesh through Γ. Electrons that spread over more than a quarter of the atoms are the band's, and give no value. Atoms' charges and spins, lengths and harmonic wavenumbers are r²SCAN's, the last with all but the defect's own atoms held. A free energy adds the ideal gases, those atoms' modes and an O₂'s spin states, less the chosen O's three modes for each O of the film that those atoms include or replace, and no other change in the film's vibrations or edges. To see whether the glass itself had relaxed, each of r²SCAN's forms was undone and relaxed, which can miss a gain. A form one hop away wasn't, and may include one. It's the end of a hop that was recorded, and others may end lower. In, Ga and Zn count as bonded to O, F or N within 2.65, 2.35 and 2.5 Å, and to Cl within 0.35 more. Two anions are bonded within 2.1 Å, or 2.3 with Cl. A metal's count of O leaves out an added O₂. Its bond to O is broken or made if it passes that length by 0.15 Å on both sides. Coordinates are in Å from the middle of the defect's anions, or from the O that has most of a lone hole, as are a form's distances to the chosen site and to other forms. The film's change leaves out any atom that is added or taken out, with its bonds.", "film's_making": "The film is modelled by 7 cubic, periodic and stoichiometric cells of 156 atoms, with no surface and no hydrogen of their own. A learned potential cooled each from a melt, at 10 K/ps from 1,900 to 700 K, at no pressure. 1 more of this film's cells was dropped for beginning to crystallise. r²SCAN relaxed the cells to zero pressure, though a cube keeps a shear stress of about 1 GPa, and aged them: it put a vacancy (neutral, and +2) or a proton at each O, or a hydride beside each metal atom, relaxed, undid that and relaxed again, and kept any form that was over 0.04 eV lower with no O–O or metal–metal bond. A wider search can still find lower ones. A sputtered or ALD film isn't made so, and its structure may differ.", "known_errors": "At 30 sites of ten such defects in three compositions, r²SCAN's search was repeated with up to twice the starts and other random shakes. Of their 55 forms, 51 kept their energy within 0.05 eV. The other four differed by 0.3 to 0.5 eV (20 to 35% of r²SCAN's mean gap), two each way, so a search can miss a lower form. In cells four times as large, relaxed again in r²SCAN at the lower cutoff and with no new search, 55 formation energies moved by 0.13 eV, and 39 levels by 0.12 (root mean squares; both about 9% of that gap). Those of charged added O, of two holes and of two trapped electrons moved by up to 0.5. At the same structures, 16 r²SCAN levels differed in VASP by 0.04 eV, and 47 formation energies by 0.08 (root mean squares; 3 and 6% of that gap).", "lab_check": "No energy or level of this defect in an amorphous film was compared with a measurement, so those and their trends with composition are unchecked. In crystals, the enthalpies of making ZnF₂ and GaF₃ from their metals' oxides and F₂, with O₂ given off, were compared with measured ones, at 298 K and with r²SCAN's harmonic modes. HSE06's were 2.5% off (0.05 eV for each F; a root mean square), within our bar of 0.2 eV, r²SCAN's and DD-PBE0's 3%, and HISS's 6%. HSE06's gap of amorphous InGaZnO₄ is 21% under measured ones, and DD-PBE0's and HISS's are 8 to 9% over.", "cell": {"atoms": "In24 Zn48 O84", "side_Å": 12.53, "film's_density_g/cm³": 6.17}, "site": "cell 2, site 115, an O that was chosen at random, apart from its cell's others", "cell's_gap_eV": {"r²SCAN": 0.82, "HSE06": 1.93, "DD-PBE0": 2.61, "HISS": 2.83, "HSE06, relaxed": 2.02}, "calculated_static_permittivity_in_the_correction": 14.1, "charges": [{"charge": "−1", "starting_structures": "45", "it_is": "a fluoride ion", "its_anions": [{"atom": "F", "its_metals_(and_how_many_O_each_has)": "Zn at 2.19 Å (4 O), In at 2.29 Å (4 O), Zn at 2.37 Å (4 O), In at 2.50 Å (5 O), In at 2.56 Å (5 O)", "Bader_charge_e": -0.83}], "from_the_chosen_site_Å": 5.37, "film's_change": {"furthest_move": "Zn by 0.71 Å", "move_over_0.5_Å": "1 Zn and 1 O", "bonds_broken": "1 In–O and 1 Zn–O", "bonds_made": "2 Zn–O"}, "atoms_within_3.5_Å_xyz": "F 0.00 0.00 0.00; Zn 1.01 -0.56 1.86; In 0.66 2.18 0.27; Zn -0.99 0.49 -2.10; In -2.22 -0.89 0.72; In 2.22 -0.77 -1.03; O -0.71 -1.57 2.00; O -2.03 -1.09 -1.38; O 0.59 -0.72 -2.52; O 2.32 1.28 -0.59; O 0.84 1.43 2.17; O -0.70 2.31 -1.30; O 1.81 -2.04 0.59; O -2.30 1.16 1.24; Zn 0.16 -3.08 1.04; In -0.56 -2.48 -2.29; Zn -2.63 2.20 -0.40; Zn -1.09 1.97 2.67", "its_own_atoms'_wavenumbers_cm⁻¹": [301, 300, 226], "formation_energy_eV": {"r²SCAN": -2.97, "HSE06": -2.86, "DD-PBE0": -3.18, "HISS": -3.39, "HSE06, relaxed": -2.89}, "of_which_the_images'_correction_in_r²SCAN_eV": 0.05, "to_add_for_a_free_energy_eV": {"against": "1 bar of F₂", "100 °C": 0.32}}], "note_on_the_runs": "A run of rough relaxations has up to four, with the time of all and the steps of the longest.", "run_times": ["rough r²SCAN relaxations of a search, in our DFT code, 13 runs (156 to 157 atoms): 74 to 968 s each on 4 vCPUs (AMD EPYC, Intel Xeon).", "relaxations with a learned potential, and not DFT (157 atoms): 8 s on one shared H100.", "r²SCAN relaxation and single point, in our DFT code, 2 runs (156 to 157 atoms): 129 to 197 s each on 8 vCPUs (AMD EPYC).", "single points in HSE06, DD-PBE0, HISS, with the search for lower states, in our DFT code, 2 runs (156 to 157 atoms): 39 to 40 s each on one H100.", "HSE06 relaxation and single point, in our DFT code, 2 runs (156 to 157 atoms): 25 to 28 s each on one H100.", "r²SCAN force constants by finite differences, in our DFT code, 2 runs (156 to 157 atoms): 210 to 240 s each on 8 vCPUs (AMD EPYC, Intel Xeon).", "the molecule F₂ in each method, with its modes, in our DFT code (2 atoms): 186 s on 8 vCPUs (AMD EPYC).", "rough r²SCAN relaxations of a search, in our DFT code (156 atoms): 37 s on 8 vCPUs (AMD EPYC).", "single points in r²SCAN, HSE06, DD-PBE0, HISS, with the search for lower states, in our DFT code (156 atoms): 104 s on one H100.", "single points in HSE06, with the search for lower states, in our DFT code (156 atoms): 34 s on one H100."]}